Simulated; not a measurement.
{"material": "amorphous SiO₂/largely crystalline HfO₂ with an oxide layer of P, at 3.6×10¹⁴ cations/cm²", "family": "thinner and thicker dipole layers between amorphous silica and largely crystalline hafnia", "design": {"dopant": "P", "codopant": null, "share": 50, "cations": 4}, "added_cations_1e14_per_cm2": {"P": 3.63}, "method": "Learned potentials made this structure. NEP89 quenched the two films, and PET-MAD relaxed them, and then, with every mass set to 25 u, melted the middle of the stack at 5000 K, held it at 3200 K for 4.5 ps, cooled it to 1400 K in 9 ps and then to 100 K, and relaxed it. r²SCAN at 500 eV (PAW, Γ point, dipole correction) then relaxed it for up to 12 steps, towards 0.12 eV/Å. Atoms tagged 0 stayed where the potentials put them, and those tagged 2 moved as one body. The undoped stacks' and crystalline oxides' values were calculated beforehand in the DFT code, with the same PAW files. A threshold shift is the vacuum step of a blank, which is the same stack with a layer of HfO₂, less this stack's. In trials with P alone, at eight cations a cell, no chain of bonds joined the silica to the hafnia in 3 of 16 cells. The shift of such a cell is that of two separate faces with the oxide between them, and not of a bonded gate stack. The blank's layer has as many cations as this one. What HSE06 adds to the blank is taken from a blank with eight. No cell was tested for whether bonds still join the silica to the hafnia.", "check_against_measurements": "At this dose the method failed its check. With La, Al and Y, mean shifts from the blank were 0.165 V off, where predicting no shift gives 0.166, though the three came out in the measured order. From the stack with no layer, which wasn't the check's zero, they were 0.05 V off. The measured values were interpolated or scaled from other doses, and the other elements and quantities are unchecked at this one. No measured shift was compared for P.", "limits": "There is no silicon channel, gate metal or fixed charge, and the layer was put at the interface by hand. The potentials have no explicit long-range electrostatics. PET-MAD's energies favour large dipoles more than r²SCAN's do, so it probably exaggerates differences between layers. The slab's free faces can set its gap. The melt's height is fixed by an assumed volume for each oxide, which the added thickness mostly repeats.", "note": "This is one small glass. Its step scatters from glass to glass by 0.6 to 1.2 V, depending on the layer, so only the mean of many is a prediction. A state's shares are as the DFT code divides it among the atoms, and another division would give other shares.", "zero_of_the_shifts": "The blank only adds HfO₂ to HfO₂, which should shift nothing, yet its vacuum step lies 0.21 ± 0.05 V from that of the stack with no layer, for an unknown cause. So the zero of these shifts is unsure by about that much, and those from the blank were mostly more negative than the measured ones.", "threshold_shift_of_all_cells_V": {"mean": -0.43, "standard_error": 0.091, "cells": 123, "mean_from_the_stack_with_no_layer": -0.207}, "r2SCAN": {"vacuum_step_hafnia_less_silica_eV": -0.758, "slab_gap_eV": 3.984, "highest_filled_state_shares": {"Si": 0.0, "O": 0.96, "Hf": 0.04, "P": 0.0}, "lowest_empty_state_shares": {"Si": 0.0, "O": 0.46, "Hf": 0.54, "P": 0.0}, "threshold_shift_V": -0.173, "largest_force_left_eV_per_angstrom": 0.096, "dopants": {"P": {"effective_coordination_number": 3.97, "oxygen_bond_angstrom": 1.541, "share_of_its_oxygens_on_Si": 0.0, "share_of_its_oxygens_on_Hf": 1.0}}, "Si_O_Si_bridges": 47, "oxygens_on_one_Si": 2, "O_O_bonds": 0}, "structure_from_the_learned_potentials": {"cell_angstrom": [10.5, 10.5, 28.0], "elements": "Si O Si O O Si Si O Si O O O O Si O Si O O O O Si O Si O O Si Si Si O O O O Si O O Si O O O Si O O O Si O Si O O O O O O O Si Si O O O O O O O Si Si Si O Si O O Si O O O Hf O O O Hf Hf O Hf O O O O O O O O O O Hf O O O Hf O O O Hf O O O O O Hf O O O Hf O Hf O Hf Hf O Hf O O O O O Hf Hf O Hf Hf O O O Hf O Hf Hf O O Hf O O O Hf O Hf Hf P O O P O O O O O P O O O P", "tags": "00001100011011111111101000011110101011010100110101001100111000000000110012211121221212212221111111212211222122122122121112221111221221122122211111111111111111", "positions_angstrom": [[4.75, 7.036, 8.427], [2.42, 5.132, 5.681], [0.911, 1.338, 5.946], [9.968, 1.146, 5.177], [8.746, 0.856, 18.876], [7.371, 5.666, 9.083], [4.015, 5.354, 6.058], [6.361, 6.863, 8.637], [9.177, 10.267, 5.61], [10.295, 8.102, 9.701], [3.577, 9.965, 10.895], [8.077, 5.046, 7.779], [2.354, 3.311, 12.122], [3.556, 0.953, 10.199], [6.401, 4.673, 9.93], [0.247, 8.212, 11.276], [3.245, 4.459, 9.988], [6.634, 5.754, 16.976], [4.313, 0.826, 8.79], [2.169, 8.831, 8.995], [1.824, 4.677, 9.193], [4.184, 5.686, 7.667], [3.002, 8.54, 10.354], [8.884, 2.545, 7.892], [4.571, 6.675, 5.27], [6.017, 2.934, 6.033], [1.333, 4.062, 6.274], [6.952, 1.372, 11.457], [1.868, 7.906, 11.369], [7.369, 5.505, 12.338], [2.039, 1.547, 10.189], [9.097, 10.41, 7.25], [1.247, 2.678, 11.1], [2.568, 8.235, 5.29], [4.377, 2.145, 10.992], [8.727, 3.839, 6.918], [0.051, 9.736, 11.751], [6.666, 1.102, 9.841], [7.56, 3.459, 5.829], [8.922, 5.862, 11.71], [10.188, 4.301, 6.281], [7.237, 2.978, 11.654], [1.618, 2.688, 5.44], [0.97, 7.788, 8.642], [1.424, 6.226, 8.9], [9.829, 0.576, 11.246], [4.386, 8.223, 7.366], [0.072, 1.886, 11.851], [6.209, 0.022, 7.285], [9.776, 0.706, 9.648], [0.701, 8.116, 7.108], [10.209, 9.089, 5.089], [0.731, 3.888, 10.135], [3.732, 3.626, 11.312], [6.171, 10.5, 5.655], [0.667, 1.459, 7.545], [8.597, 5.98, 10.119], [4.922, 4.412, 12.067], [4.138, 7.451, 9.895], [5.818, 1.536, 5.194], [7.659, 10.104, 5.08], [1.819, 3.884, 7.796], [4.148, 8.184, 5.744], [5.887, 1.155, 8.395], [1.2, 8.951, 5.804], [4.926, 4.071, 5.641], [9.696, 1.158, 8.136], [5.078, 9.391, 5.154], [9.65, 4.648, 12.479], [6.446, 4.393, 11.524], [1.77, 10.483, 5.815], [5.759, 2.565, 7.604], [0.94, 5.951, 16.919], [4.225, 2.516, 22.496], [0.225, 9.52, 20.908], [6.881, 3.877, 19.118], [1.665, 0.753, 19.306], [5.641, 9.565, 18.752], [6.891, 7.766, 21.393], [10.061, 9.575, 17.762], [4.228, 6.015, 22.495], [3.082, 0.767, 22.918], [0.582, 9.986, 14.734], [5.524, 7.764, 22.866], [9.526, 4.424, 19.422], [0.227, 6.018, 20.907], [5.476, 9.519, 20.909], [6.182, 0.93, 12.83], [0.272, 4.266, 22.862], [8.001, 2.516, 21.104], [8.004, 6.016, 21.102], [1.77, 2.553, 18.299], [6.146, 7.705, 19.244], [3.964, 6.643, 17.203], [4.287, 4.414, 18.982], [5.303, 6.014, 18.482], [6.761, 3.349, 14.363], [10.415, 2.413, 17.464], [8.332, 4.266, 22.915], [8.727, 2.943, 18.673], [5.473, 2.517, 20.909], [3.084, 7.767, 22.917], [1.551, 4.32, 19.243], [8.958, 6.287, 17.707], [0.222, 2.515, 20.905], [9.477, 2.515, 22.492], [3.081, 4.267, 22.92], [3.108, 9.883, 14.807], [5.523, 4.265, 22.865], [9.48, 9.515, 22.496], [7.484, 9.437, 17.802], [9.476, 6.015, 22.493], [0.275, 0.767, 22.865], [3.783, 0.717, 16.223], [1.64, 4.266, 21.392], [2.754, 9.517, 21.105], [1.551, 9.507, 18.325], [5.476, 6.016, 20.908], [6.21, 0.89, 19.258], [1.384, 7.712, 19.205], [9.009, 2.107, 14.428], [8.334, 0.768, 22.92], [4.227, 9.516, 22.494], [6.89, 0.766, 21.394], [3.454, 2.364, 14.954], [0.259, 5.881, 18.776], [0.033, 1.311, 15.687], [5.755, 0.849, 15.984], [2.751, 2.517, 21.107], [2.754, 6.015, 21.106], [5.227, 2.724, 18.955], [5.524, 0.768, 22.867], [1.64, 0.766, 21.39], [8.578, 4.051, 14.069], [1.005, 2.885, 14.767], [8.002, 9.517, 21.112], [1.642, 7.766, 21.391], [3.864, 9.742, 17.857], [8.333, 7.764, 22.919], [0.274, 7.768, 22.864], [6.89, 4.266, 21.391], [3.765, 1.937, 17.883], [2.458, 6.423, 15.94], [6.989, 1.451, 14.584], [2.39, 3.443, 15.205], [8.323, 0.557, 11.762], [9.751, 7.214, 12.087], [8.123, 5.451, 16.758], [8.325, 3.902, 16.88], [8.654, 0.566, 16.351], [2.336, 3.723, 16.711], [1.805, 8.565, 16.492], [1.73, 0.796, 16.74], [8.716, 10.326, 17.747], [2.679, 4.834, 14.61], [1.892, 7.724, 14.312], [8.526, 5.669, 15.271], [1.803, 9.09, 15.0]]}, "structure_after_r2SCAN": {"cell_angstrom": [10.5, 10.5, 28.0], "elements": "Si O Si O O Si Si O Si O O O O Si O Si O O O O Si O Si O O Si Si Si O O O O Si O O Si O O O Si O O O Si O Si O O O O O O O Si Si O O O O O O O Si Si Si O Si O O Si O O O Hf O O O Hf Hf O Hf O O O O O O O O O O Hf O O O Hf O O O Hf O O O O O Hf O O O Hf O Hf O Hf Hf O Hf O O O O O Hf Hf O Hf Hf O O O Hf O Hf Hf O O Hf O O O Hf O Hf Hf P O O P O O O O O P O O O P", "tags": "00001100011011111111101000011110101011010100110101001100111000000000110012211121221212212221111111212211222122122122121112221111221221122122211111111111111111", "positions_angstrom": [[4.75, 7.036, 8.427], [2.42, 5.132, 5.681], [0.911, 1.338, 5.946], [9.968, 1.146, 5.177], [8.314, 1.323, 18.654], [7.358, 5.658, 9.078], [4.015, 5.354, 6.058], [6.361, 6.863, 8.637], [9.177, 10.267, 5.61], [10.286, 8.119, 9.68], [3.557, 9.975, 10.884], [8.077, 5.046, 7.779], [2.312, 3.312, 12.096], [3.53, 0.961, 10.182], [6.351, 4.675, 9.887], [0.221, 8.239, 11.259], [3.198, 4.482, 9.976], [6.157, 6.204, 16.79], [4.311, 0.82, 8.785], [2.17, 8.832, 8.98], [1.782, 4.678, 9.19], [4.184, 5.686, 7.667], [2.991, 8.546, 10.346], [8.884, 2.545, 7.892], [4.571, 6.675, 5.27], [6.017, 2.934, 6.033], [1.333, 4.062, 6.274], [6.926, 1.416, 11.447], [1.838, 7.903, 11.332], [7.242, 5.576, 12.299], [2.007, 1.544, 10.172], [9.097, 10.41, 7.25], [1.208, 2.672, 11.081], [2.568, 8.235, 5.29], [4.338, 2.169, 10.96], [8.727, 3.839, 6.918], [0.045, 9.769, 11.719], [6.663, 1.124, 9.834], [7.56, 3.459, 5.829], [8.845, 5.928, 11.742], [10.188, 4.301, 6.281], [7.184, 3.026, 11.63], [1.618, 2.688, 5.44], [0.97, 7.788, 8.642], [1.395, 6.223, 8.884], [9.789, 0.6, 11.25], [4.386, 8.223, 7.366], [0.034, 1.906, 11.849], [6.209, 0.022, 7.285], [9.743, 0.723, 9.65], [0.701, 8.116, 7.108], [10.209, 9.089, 5.089], [0.682, 3.887, 10.121], [3.682, 3.639, 11.289], [6.171, 10.5, 5.655], [0.667, 1.459, 7.545], [8.565, 5.957, 10.139], [4.856, 4.449, 12.029], [4.133, 7.459, 9.89], [5.818, 1.536, 5.194], [7.659, 10.104, 5.08], [1.819, 3.884, 7.796], [4.148, 8.184, 5.744], [5.887, 1.155, 8.395], [1.2, 8.951, 5.804], [4.926, 4.071, 5.641], [9.696, 1.158, 8.136], [5.078, 9.391, 5.154], [9.501, 4.8, 12.665], [6.372, 4.421, 11.482], [1.77, 10.483, 5.815], [5.759, 2.565, 7.604], [0.404, 6.309, 16.62], [3.666, 2.965, 22.224], [-0.334, 9.969, 20.636], [6.428, 4.278, 18.75], [1.194, 1.228, 19.044], [5.223, 9.982, 18.471], [6.332, 8.215, 21.122], [9.712, 10.123, 17.468], [3.669, 6.464, 22.223], [2.523, 1.216, 22.646], [0.184, 10.316, 14.548], [4.965, 8.214, 22.594], [9.01, 4.919, 19.119], [-0.332, 6.467, 20.636], [4.917, 9.968, 20.638], [6.092, 1.004, 12.784], [-0.287, 4.715, 22.591], [7.442, 2.965, 20.833], [7.445, 6.466, 20.831], [1.396, 3.03, 18.06], [5.634, 8.124, 18.982], [3.446, 6.982, 17.0], [3.798, 4.762, 18.756], [4.788, 6.396, 18.284], [6.398, 3.579, 14.324], [10.031, 2.853, 17.21], [7.773, 4.716, 22.644], [8.322, 3.412, 18.355], [4.914, 2.966, 20.637], [2.524, 8.216, 22.645], [1.042, 4.783, 18.968], [8.468, 6.875, 17.48], [-0.337, 2.964, 20.633], [8.918, 2.964, 22.221], [2.522, 4.716, 22.649], [2.703, 10.22, 14.6], [4.964, 4.714, 22.593], [8.921, 9.964, 22.224], [7.148, 9.808, 17.658], [8.917, 6.464, 22.221], [-0.284, 1.216, 22.593], [3.404, 1.088, 15.975], [1.081, 4.716, 21.12], [2.194, 9.966, 20.834], [1.229, 9.959, 18.092], [4.917, 6.465, 20.636], [5.765, 1.299, 19.014], [0.887, 8.156, 18.943], [8.683, 2.469, 14.32], [7.775, 1.217, 22.648], [3.668, 9.966, 22.223], [6.331, 1.216, 21.123], [3.184, 2.769, 14.79], [-0.229, 6.366, 18.498], [-0.325, 1.632, 15.505], [5.391, 1.094, 15.909], [2.192, 2.966, 20.835], [2.195, 6.464, 20.834], [4.812, 3.114, 18.661], [4.964, 1.217, 22.595], [1.081, 1.215, 21.119], [8.176, 4.425, 14.174], [0.725, 3.146, 14.578], [7.443, 9.966, 20.84], [1.083, 8.215, 21.12], [3.404, 10.134, 17.655], [7.774, 8.213, 22.648], [-0.285, 8.217, 22.592], [6.33, 4.715, 21.12], [3.343, 2.33, 17.616], [1.983, 6.708, 15.701], [6.722, 1.69, 14.55], [2.064, 3.811, 14.96], [8.286, 0.593, 11.772], [9.67, 7.295, 12.053], [7.653, 6.059, 16.503], [8.029, 4.497, 16.522], [8.191, 0.986, 16.156], [1.983, 4.215, 16.448], [1.398, 8.903, 16.292], [1.38, 1.173, 16.533], [8.321, 10.76, 17.563], [2.303, 5.174, 14.292], [1.471, 8.062, 14.103], [7.95, 6.32, 15.017], [1.404, 9.419, 14.811]]}, "run_times": ["melt and quench of 2 cells with the learned potential PET-MAD, 64 runs (158 atoms): 2,179 to 6,415 s each on 4 vCPUs (AMD EPYC, Intel Xeon).", "r²SCAN relaxation, 128 runs (158 atoms): 103 to 735 s each on 16 vCPUs (AMD EPYC, Intel Xeon).", "HSE06 single point, 4 runs (158 atoms): 361 to 470 s each on 16 vCPUs (AMD EPYC)."]}